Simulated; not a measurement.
{"material": "monolayer ZrS₃ on TiN(110)", "family": "contacts to monolayer semiconductors", "design": {"channel": "ZrS3", "contact": "TiN", "face": "(110)"}, "system": "monolayer ZrS₃ on TiN(110)", "channel": "ZrS₃", "contact": "TiN", "contact_structure": "rock salt", "contact_face": "(110)", "method": "One unstrained sheet on a slab of the contact, relaxed in r²SCAN+rVV10 by our DFT code, with 0.1 eV of Gaussian smearing, from a structure that the learned potential PET-MAD had chosen and relaxed. The free sheet's HSE06 band edges, with spin–orbit shifts from r²SCAN in VASP, are placed by the electrostatic potential at the sheet's innermost atoms. The values are the cells' weighted mean.", "check_against_measurements": {"summary": "Against published spectra of 18 monolayers on clean conductors (such as those of Bruix et al.), hole barriers were 0.20 eV off (root mean square, and 0.64 at worst), and the change from one channel to another 0.13 eV off, while three monolayer transistors' electron barriers (Xing et al. and Liu et al.) were 0.16 to 0.63 eV under the calculated ones. The change from one contact to another is much less sure: in those spectra it was 0.23 eV off, no better than predicting no change (0.20), and in devices, mostly of thicker flakes that were calculated as one sheet, it was 0.34 eV off against 0.42, a gain that rests on one laboratory's series, with only 5 of 14 large calculated changes measured at half their size or more. One more measured contact gave no result, as its relaxation didn't settle. A later comparison, with one spectrum each of MoSSe, WSSe, PtTe₂, phosphorene, arsenene and PbI₂ (such as that of Sakano et al.), was worse: their hole barriers were 0.38 eV off (0.73 for phosphorene), and a change of channel 0.41 eV, against 0.73 for predicting none. Beyond those, only the dichalcogenides of Mo and W, PtSe₂, InSe and GaSe were compared. The other properties, the metallic compounds and most of the other contacts weren't.", "properties": {"electron barrier": {"bar": "missed, with an error of 0.23 eV in a change of contact in spectra, against 0.20 for predicting no change, though it met the bar in devices and, over all the spectra, for a change of channel", "least_change_taken_as_resolved": "0.45 eV"}, "hole barrier": {"bar": "missed, with an error of 0.23 eV in a change of contact in spectra, against 0.20 for predicting no change, though it met the bar in devices and, over all the spectra, for a change of channel", "least_change_taken_as_resolved": "0.45 eV"}}, "failed": {"a barrier's change between two contacts, against spectra": "an error in a change of 0.23 eV, against a bar of 0.40 and 0.20 for predicting no change, though it beat that against devices"}}, "limits": "This is an ideal, clean and static contact to an undoped sheet, unlike a metal that is evaporated straight onto one. The free sheet's edges are moved rigidly, which leaves out the contact's screening of the gap and the mixing of their states. Barriers read from transistors can be far lower. Only pure Fe, Co and Ni have spin, and no charge density wave is looked for, though a contact's free top layer can relax into one. The sheet can shift one thin slab's work function by up to about 0.3 eV.", "caution": "Some of these results are doubtful; see the notes after them.", "definitions": "The electron barrier is the sheet's conduction edge less the Fermi level, and the hole barrier the Fermi level less its valence edge. The spacing is between the two facing planes of atoms. The work of separation parts the two without letting either relax.", "free_sheet": {"structure": "ZrSe₃ type", "lattice_A": [3.635, 5.155], "ionisation_energy_eV": 6.634, "electron_affinity_eV": 4.61}, "values": {"electron_barrier_eV": 0.332, "hole_barrier_eV": 1.691, "work_function_of_slab_underside_eV": 3.055, "vacuum_level_change_on_adding_sheet_eV": 1.943, "rigid_work_of_separation_J_per_m2": 2.71, "spacing_between_outer_planes_A": 2.319}, "cells": [{"contact_thickness": "6 planes", "contact_strains": [-0.0038, -0.0066], "area_A2": 37.47, "weight": 0.5, "values": {"electron_barrier_eV": 0.338, "hole_barrier_eV": 1.685, "work_function_of_slab_underside_eV": 3.014, "vacuum_level_change_on_adding_sheet_eV": 1.989, "rigid_work_of_separation_J_per_m2": 2.712, "spacing_between_outer_planes_A": 2.321}, "largest_force_eV_per_A": 0.037, "structure_from_learned_potential": {"cell_A": [[0.0, 5.155, 0.0], [-7.269, 0.0, 0.0], [0.0, 0.0, 29.568]], "symbols": ["Zr", "Zr", "S", "S", "S", "S", "S", "S", "Zr", "Zr", "S", "S", "S", "S", "S", "S", "Ti", "Ti", "Ti", "N", "N", "N", "Ti", "Ti", "Ti", "N", "N", "N", "Ti", "Ti", "Ti", "N", "N", "N", "Ti", "Ti", "Ti", "N", "N", "N", "Ti", "Ti", "Ti", "N", "N", "N", "Ti", "Ti", "Ti", "N", "N", "N"], "positions_A": [[-11.531, 4.671, 21.01], [-9.712, 7.247, 18.147], [-11.621, 5.933, 16.74], [-9.71, 5.706, 22.564], [-11.412, 8.486, 16.58], [-9.709, 8.789, 22.564], [-11.525, 7.254, 20.024], [-9.73, 9.834, 19.142], [-7.898, 4.67, 20.994], [-6.073, 7.286, 18.17], [-7.836, 5.983, 16.768], [-6.086, 5.71, 22.557], [-7.982, 8.635, 16.656], [-6.085, 8.792, 22.568], [-7.893, 7.255, 20.022], [-6.067, 9.827, 19.142], [-2.42, 3.411, 14.569], [-0.029, -0.06, 14.474], [-4.815, 1.801, 14.523], [-3.579, -0.046, 14.291], [-1.25, 1.747, 14.276], [-6.06, 3.445, 14.345], [-2.428, 0.854, 13.038], [-7.273, 2.561, 13.048], [-4.83, 4.316, 13.055], [-3.637, 2.575, 13.034], [-1.204, 4.29, 13.036], [-6.058, 0.858, 13.074], [-2.423, 3.436, 11.491], [-7.269, 5.155, 11.491], [-4.846, 1.718, 11.491], [-3.635, 5.155, 11.46], [-1.212, 1.718, 11.46], [-6.058, 3.436, 11.46], [-2.423, 0.859, 9.948], [-7.269, 2.577, 9.948], [-4.846, 4.296, 9.948], [-3.635, 2.577, 9.993], [-1.212, 4.296, 9.993], [-6.058, 0.859, 9.993], [-2.423, 3.436, 8.407], [-7.269, 5.155, 8.407], [-4.846, 1.718, 8.407], [-3.635, 0.0, 8.45], [-1.212, 1.718, 8.45], [-6.058, 3.436, 8.45], [-2.423, 0.859, 7.155], [-7.269, 2.577, 7.155], [-4.846, 4.296, 7.155], [-3.635, 2.577, 7.0], [-1.212, 4.296, 7.0], [-6.058, 0.859, 7.0]]}, "structure_after_dft": {"cell_A": [[0.0, 5.155, 0.0], [-7.269, 0.0, 0.0], [0.0, 0.0, 29.568]], "symbols": ["Zr", "Zr", "S", "S", "S", "S", "S", "S", "Zr", "Zr", "S", "S", "S", "S", "S", "S", "Ti", "Ti", "Ti", "N", "N", "N", "Ti", "Ti", "Ti", "N", "N", "N", "Ti", "Ti", "Ti", "N", "N", "N", "Ti", "Ti", "Ti", "N", "N", "N", "Ti", "Ti", "Ti", "N", "N", "N", "Ti", "Ti", "Ti", "N", "N", "N"], "positions_A": [[-11.566, 4.652, 20.992], [-9.745, 7.204, 18.168], [-11.63, 5.941, 16.754], [-9.742, 5.687, 22.555], [-11.473, 8.443, 16.603], [-9.744, 8.769, 22.549], [-11.573, 7.235, 20.041], [-9.762, 9.802, 19.139], [-7.93, 4.648, 20.978], [-6.122, 7.274, 18.154], [-7.898, 5.921, 16.789], [-6.118, 5.693, 22.546], [-7.997, 8.541, 16.695], [-6.117, 8.775, 22.559], [-7.925, 7.23, 20.045], [-6.102, 9.805, 19.132], [-2.404, 3.42, 14.496], [-0.003, -0.025, 14.452], [-4.828, 1.776, 14.498], [-3.585, -0.034, 14.29], [-1.242, 1.744, 14.273], [-6.07, 3.455, 14.329], [-2.428, 0.858, 13.055], [-7.261, 2.563, 13.044], [-4.84, 4.317, 13.053], [-3.633, 2.579, 13.031], [-1.204, 4.296, 13.026], [-6.055, 0.863, 13.05], [-2.423, 3.436, 11.515], [-7.269, 5.155, 11.515], [-4.846, 1.718, 11.515], [-3.635, 5.155, 11.462], [-1.212, 1.718, 11.462], [-6.058, 3.436, 11.462], [-2.423, 0.859, 9.965], [-7.269, 2.577, 9.965], [-4.846, 4.296, 9.965], [-3.635, 2.577, 9.998], [-1.212, 4.296, 9.998], [-6.058, 0.859, 9.998], [-2.423, 3.436, 8.399], [-7.269, 5.155, 8.399], [-4.846, 1.718, 8.399], [-3.635, 0.0, 8.468], [-1.212, 1.718, 8.468], [-6.058, 3.436, 8.468], [-2.423, 0.859, 7.152], [-7.269, 2.577, 7.152], [-4.846, 4.296, 7.152], [-3.635, 2.577, 7.024], [-1.212, 4.296, 7.024], [-6.058, 0.859, 7.024]]}}, {"contact_thickness": "7 planes", "contact_strains": [-0.0038, -0.0066], "area_A2": 37.47, "weight": 0.5, "values": {"electron_barrier_eV": 0.326, "hole_barrier_eV": 1.697, "work_function_of_slab_underside_eV": 3.095, "vacuum_level_change_on_adding_sheet_eV": 1.897, "rigid_work_of_separation_J_per_m2": 2.709, "spacing_between_outer_planes_A": 2.317}, "largest_force_eV_per_A": 0.038, "structure_from_learned_potential": {"cell_A": [[0.0, 5.155, 0.0], [-7.269, 0.0, 0.0], [0.0, 0.0, 31.075]], "symbols": ["Zr", "Zr", "S", "S", "S", "S", "S", "S", "Zr", "Zr", "S", "S", "S", "S", "S", "S", "Ti", "Ti", "Ti", "N", "N", "N", "Ti", "Ti", "Ti", "N", "N", "N", "Ti", "Ti", "Ti", "N", "N", "N", "Ti", "Ti", "Ti", "N", "N", "N", "Ti", "Ti", "Ti", "N", "N", "N", "Ti", "Ti", "Ti", "N", "N", "N", "Ti", "Ti", "Ti", "N", "N", "N"], "positions_A": [[-10.321, 2.954, 22.502], [-8.492, 5.572, 19.678], [-10.256, 4.275, 18.272], [-8.509, 3.993, 24.063], [-10.404, 6.926, 18.159], [-8.509, 7.076, 24.075], [-10.314, 5.54, 21.528], [-8.49, 8.111, 20.649], [-6.684, 2.954, 22.517], [-4.864, 5.533, 19.653], [-6.772, 4.217, 18.248], [-4.865, 3.988, 24.073], [-6.563, 6.771, 18.086], [-4.864, 7.07, 24.07], [-6.676, 5.538, 21.531], [-4.883, 8.119, 20.649], [-2.452, 3.373, 15.986], [0.032, 0.082, 16.033], [-4.843, 1.694, 16.081], [-3.674, 0.03, 15.782], [-1.214, 1.726, 15.85], [-6.004, 3.394, 15.796], [-2.427, 0.842, 14.551], [-7.253, 2.598, 14.558], [-4.85, 4.292, 14.542], [-3.627, 2.572, 14.547], [-1.212, 4.294, 14.585], [-6.06, 0.858, 14.546], [-2.423, 3.436, 12.998], [-7.269, 5.155, 12.998], [-4.846, 1.718, 12.998], [-3.635, 5.155, 12.965], [-1.212, 1.718, 12.965], [-6.058, 3.436, 12.965], [-2.423, 0.859, 11.475], [-7.269, 2.577, 11.475], [-4.846, 4.296, 11.475], [-3.635, 2.577, 11.485], [-1.212, 4.296, 11.485], [-6.058, 0.859, 11.485], [-2.423, 3.436, 9.96], [-7.269, 5.155, 9.96], [-4.846, 1.718, 9.96], [-3.635, 0.0, 9.987], [-1.212, 1.718, 9.987], [-6.058, 3.436, 9.987], [-2.423, 0.859, 8.403], [-7.269, 2.577, 8.403], [-4.846, 4.296, 8.403], [-3.635, 2.577, 8.452], [-1.212, 4.296, 8.452], [-6.058, 0.859, 8.452], [-2.423, 3.436, 7.157], [0.0, 0.0, 7.157], [-4.846, 1.718, 7.157], [-3.635, 5.155, 7.0], [-1.212, 1.718, 7.0], [-6.058, 3.436, 7.0]]}, "structure_after_dft": {"cell_A": [[0.0, 5.155, 0.0], [-7.269, 0.0, 0.0], [0.0, 0.0, 31.075]], "symbols": ["Zr", "Zr", "S", "S", "S", "S", "S", "S", "Zr", "Zr", "S", "S", "S", "S", "S", "S", "Ti", "Ti", "Ti", "N", "N", "N", "Ti", "Ti", "Ti", "N", "N", "N", "Ti", "Ti", "Ti", "N", "N", "N", "Ti", "Ti", "Ti", "N", "N", "N", "Ti", "Ti", "Ti", "N", "N", "N", "Ti", "Ti", "Ti", "N", "N", "N", "Ti", "Ti", "Ti", "N", "N", "N"], "positions_A": [[-10.352, 2.935, 22.482], [-8.544, 5.56, 19.661], [-10.319, 4.206, 18.294], [-8.54, 3.979, 24.05], [-10.418, 6.826, 18.195], [-8.54, 7.062, 24.064], [-10.348, 5.516, 21.55], [-8.524, 8.091, 20.636], [-6.719, 2.938, 22.497], [-4.898, 5.492, 19.672], [-6.782, 4.228, 18.259], [-4.895, 3.973, 24.06], [-6.629, 6.73, 18.107], [-4.896, 7.055, 24.053], [-6.725, 5.521, 21.546], [-4.915, 8.089, 20.643], [-2.425, 3.405, 15.963], [0.017, 0.064, 16.007], [-4.832, 1.704, 16.008], [-3.667, 0.023, 15.776], [-1.224, 1.736, 15.834], [-6.008, 3.401, 15.794], [-2.419, 0.843, 14.542], [-7.263, 2.598, 14.549], [-4.852, 4.295, 14.555], [-3.628, 2.578, 14.533], [-1.209, 4.299, 14.557], [-6.058, 0.861, 14.535], [-2.423, 3.436, 13.022], [-7.269, 5.155, 13.022], [-4.846, 1.718, 13.022], [-3.635, 5.155, 12.965], [-1.212, 1.718, 12.965], [-6.058, 3.436, 12.965], [-2.423, 0.859, 11.486], [-7.269, 2.577, 11.486], [-4.846, 4.296, 11.486], [-3.635, 2.577, 11.49], [-1.212, 4.296, 11.49], [-6.058, 0.859, 11.49], [-2.423, 3.436, 9.977], [-7.269, 5.155, 9.977], [-4.846, 1.718, 9.977], [-3.635, 0.0, 9.996], [-1.212, 1.718, 9.996], [-6.058, 3.436, 9.996], [-2.423, 0.859, 8.404], [-7.269, 2.577, 8.404], [-4.846, 4.296, 8.404], [-3.635, 2.577, 8.472], [-1.212, 4.296, 8.472], [-6.058, 0.859, 8.472], [-2.423, 3.436, 7.159], [0.0, 0.0, 7.159], [-4.846, 1.718, 7.159], [-3.635, 5.155, 7.024], [-1.212, 1.718, 7.024], [-6.058, 3.436, 7.024]]}}], "notes_on_the_results": {"notes": ["a bond in the sheet has changed by over 10%, so the barriers only say where the free sheet's edges would lie"]}, "run_times": ["starting structure from the learned potential PET-MAD, 2 runs (52 to 58 atoms): 41 to 43 s each on 16 vCPUs (AMD EPYC).", "r²SCAN+rVV10 relaxation in our DFT code, 2 runs (52 to 58 atoms): 144 to 149 s each on 16 vCPUs (AMD EPYC).", "r²SCAN+rVV10 single point in our DFT code, 2 runs (52 to 58 atoms): 164 to 219 s each on 16 vCPUs (AMD EPYC, Intel Xeon).", "r²SCAN+rVV10 single points on the whole and its two parts in our DFT code, 2 runs (52 to 58 atoms): 91 to 139 s each on 16 vCPUs (AMD EPYC)."]}